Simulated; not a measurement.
{"formula": "Mn2CoGe", "space_group": "Imm2", "property": "dilute substitutional solute", "of": {"solute": "B", "on_the_site_of": "Ge"}, "method": {"name": "r²SCAN supercell, relaxed in a fixed cell and corrected for its strain", "program": "dft", "known_error": "In pure non-magnetic metals, plain r²SCAN missed 22 measured heats of solution by 0.13 eV on average and up to 0.5, 32 changes of volume by 0.6 Å³ and up to 3.8, with transition metals' the worst, and 18 bindings with a vacancy by 0.07 eV and up to 0.2, and all three heats at saturation were 0.3 to 0.7 eV too high; no compound was checked; no magnet was checked in this functional."}, "notes": ["One atom of B took the place of one of Ge in an antiferromagnetic supercell of 64 atoms that repeats every 10.4 Å, and the atoms were relaxed in the fixed cell.", "The remaining notes are on the crystal's structure and ground state.", "r²SCAN puts the magnetic metals Cr, Fe and Co too low in energy beside many of their compounds, so one that has been made can seem unstable, most of all where that element is among its competing phases.", "r²SCAN can give a metal moments that are too large, or that the real one lacks, and can choose the wrong order.", "r²SCAN's large moments on Mn made several metals' volumes over 5% too large in our tests."], "caution": "The crystal's structure or ground state is in some doubt; see the notes after the results.", "values": {"replaces": "Ge", "heat_of_solution_from_its_element_eV": 0.81, "chemical_potential_of_the_replaced_atom_for_that_heat_from_its_element_eV": -0.23, "heat_of_solution_at_saturation_eV": 1.58, "change_of_volume_Å3_per_solute_atom": -7.3, "solute_moment_μB": 0.1}, "structure": {"cell": {"a": 3.331, "b": 3.972, "c": 7.922}, "sites": [["Mn", "2a", 0, 0, 0], ["Mn", "2b", 0, 0.5, 0.2505], ["Co", "2a", 0, 0, 0.5023], ["Ge", "2b", 0, 0.5, 0.7566]], "relaxed_in": "r²SCAN", "starting_structure": "a calculated one from the Materials Project"}, "ground_state": {"method": "r²SCAN", "program": "dft", "energy_above_hull_meV_per_atom": 92, "magnetic_order": "antiferromagnetic"}, "notes_on_the_results": {"notes": ["Its heat of solution on Ge is 0.81 eV, counted from α-rhombohedral B (space group R-3m). By these energies the host lies above a mixture of other phases, and so can't grow in equilibrium. The conditions that those would set stand in for its growth, with a chemical potential, counted from the element at 0 K, of −0.23 eV for Ge. At saturation the heat on Ge is 1.58 eV, with chemical potentials, counted from the elements at 0 K, of −0.77 eV for B and −0.23 eV for Ge, in equilibrium with solid Mn₂Co from our own calculations, solid Mn₅Ge₃ from the Materials Project, solid Co₂MnGe from the Materials Project and solid MnB from the Materials Project. That heat depends on how stable solid Mn₂Co really is, for which only a predicted structure was used. The higher the heat at saturation, the less dissolves there. The other elements' sites weren't calculated, and may be cheaper. The host lies 92 meV per atom above its competing phases of other formulas, and is taken as level with them for the chemical potentials, which is a convention: setting them by the host and some of those phases could move a heat by many times that much.", "Relaxing moves the nearest atoms: 4 Co by 0.01 to 0.14 Å outwards; 8 Mn by between 0.25 Å inwards and 0.04 Å outwards. The B ends 0.63 Å off the site, and as nearest neighbours has 2 Co at 2.12 Å and 6 Mn at 2.40 to 2.43 Å. By the cell's stress and the host's bulk modulus, each atom of B would shrink the crystal by 7.3 Å³, or 56% of a mean atom's volume. For the fixed cell's strain, 0.02 eV has been taken off its energy there. The B has a moment of 0.11 μB. A real solute's may fluctuate or be screened, which this calculation can't show, and its size and heat depend on it. The cell has a net moment of 0.29 μB, against the solute's.", "No site between the atoms was calculated, and B usually prefers one in a metal. The cell was relaxed again after the B had been pushed 0.3 Å off its place, so that no symmetry could hold it. That gained no more than 0.02 eV. A lower form may still have been missed. Zero-point motion and the entropy of vibrations are left out.", "The remaining notes are on the crystal's structure and ground state.", "The crystal's relaxation began in space group F-43m with 4 atoms in the primitive cell, and didn't keep that symmetry.", "Against the structure on which the magnetic orders were first compared, the lowest one's relaxation strains the crystal by up to 28.0%."]}, "run_times": {"this_property": ["Choice of a supercell: 2 s on 16 vCPUs (AMD EPYC).", "r²SCAN single point (8 atoms, 1,536 k-points, spin-polarised): 16 s on 16 vCPUs (AMD EPYC).", "r²SCAN single point, 3 runs (spin-polarised): from 21 s (8 atoms, 1,536 k-points) to 5.7 min (64 atoms, 192 k-points) on 16 vCPUs (AMD EPYC), summing to 6.5 min.", "r²SCAN relaxation in a fixed cell, 3 runs (64 atoms, 16 k-points, spin-polarised): from 82 s (4 steps) to 3.1 min (6 steps) on 16 vCPUs (AMD EPYC), summing to 6.4 min.", "Together these used 3.5 vCPU-hours.", "Its runs, timed or not, include those on the perfect crystal, but not any shared ones behind its elements' energies and its competing phases."]}}